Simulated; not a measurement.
{"formula": "ZrS2", "space_group": "P-3m1", "property": "point defect", "of": {"defect": "Nb on Zr's site"}, "method": {"name": "r²SCAN+rVV10 supercell at one k-point, searched from several starting structures in PBEsol, corrected for its size, and set against HSE06's band edges", "program": "VASP 6.6.1, with our DFT code for the band edges and the permittivity, and pydefect 0.10.1 for the correction"}, "notes": ["Charges from +1 to −1 were calculated, in a supercell of 54 atoms whose images lie 11.0 Å apart. There, at one mean-value k-point, away from Γ, VASP relaxed ten defect structures with PBEsol, and then, with r²SCAN+rVV10, the best at each charge that the defect held. A relaxation stops, often at its first step in the second functional, once it is predicted to gain under 4 meV more in the first or 8 meV in the second, and that gain is counted. One that runs out of steps may have up to 50 meV left. The size correction (after Kumagai and Oba) uses a static permittivity of 6 to 43 by axis.", "Where Nb has a partly filled d or f shell, its levels are less sure, since r²SCAN misplaces such a shell.", "The remaining notes are on the crystal's structure and ground state.", "A crystal with this formula and space group has been made, but this one began from another, predicted structure, and needn't have the same arrangement of atoms.", "The gap in r²SCAN+rVV10 is typically 20 to 30% too narrow, by our tests."], "caution": "Some of these results are doubtful; see the notes after them.", "values": {"host_band_gap_eV": 1.68, "stable_charges": [1, 0, -1], "transition_levels": [{"charges": "+1/0", "above_valence_band_eV": 1.01, "below_conduction_band_eV": 0.67, "kind": "electron localised at the defect"}, {"charges": "0/-1", "above_valence_band_eV": null, "below_conduction_band_eV": null}], "formation_energy_with_fermi_level_at_valence_band_top_eV": {"+1": -0.28, "0": 0.72, "-1": 2.16}, "formation_energy_with_fermi_level_in_mid_gap_eV": 0.55, "growth_for_these_energies": {"favours_the_defect": "most", "chemical_potentials_from_elements_at_0_K_eV": {"Nb": -2.95, "Zr": -4.65}, "in_equilibrium_with": ["solid ZrS₃ from the Materials Project", "solid Nb₂₅S₄₈ from the Materials Project"]}, "unpaired_electrons": {"+1": 0, "0": 1, "-1": 2}, "capture_of_a_carrier": {"charge_before": 0, "captures": "hole", "zero_phonon_line_eV": 1.01, "relaxation_energy_eV": 0.28, "mean_phonon_energy_meV": 35, "huang_rhys_factor": 7.8, "classical_barrier_to_nonradiative_capture_eV": 0.48, "emission_peak_if_radiative_eV": 0.73, "emission_width_at_300_K_eV": 0.3}}, "structure": {"cell": {"a": 3.674, "c": 5.862}, "sites": [["Zr", "1a", 0, 0, 0], ["S", "2d", "1/3", "2/3", 0.2461]], "relaxed_in": "r²SCAN+rVV10", "starting_structure": "a guess, made by putting other elements into another crystal's structure, and relaxing or resizing it with learned potentials"}, "ground_state": {"method": "r²SCAN+rVV10", "program": "our DFT code", "energy_above_hull_meV_per_atom": 0, "magnetic_order": "none"}, "notes_on_the_results": {"notes": ["Aligned by the mean electrostatic potential, HSE06's valence-band top lies 0.31 eV below r²SCAN+rVV10's, and its conduction-band bottom 0.20 eV above r²SCAN+rVV10's, whose gap is 1.17 eV with the supercell's settings. Unless it is said below, a deep level stays put while those edges move, so its depth changes by that edge's shift.", "At the level (+1/0) the electron is localised on a single Nb (one with 6 S neighbours). Its energy is taken from the orbital that it fills, in the distorted cell with that orbital empty, since r²SCAN would spread it out, and moves with the conduction-band bottom from r²SCAN to HSE06. The level (0/−1) isn't settled, since if the localised electron comes out too deep, it comes out too near the conduction band. The crossing (+1/−1) doesn't depend on that, and lies 1.22 eV above the valence-band top.", "At a charge of +1, it has 6 S at 2.49 Å, where Zr had 6 S at 2.57 Å. At a charge of −1, with two unpaired electrons and 69% of the atoms' spin on one Nb, it has 6 S at 2.53 to 2.57 Å, where Zr had 6 S at 2.57 Å. At a charge of 0 the defect has the localised electron. 60% of its orbital is on one Nb, with 15% in all on two Zr nearby. The Nb's 6 bonds to S, of 2.49 Å, change by between −0.01 and +0.05 Å.", "At a charge of 0 the defect can capture a hole from the valence-band top, which frees 1.01 eV. The atoms then move, by 1.3 amu^½ Å in mass-weighted distance, and give 0.28 eV to phonons, so the emission peaks at 0.73 eV. Of that relaxation, 0.18 eV is the correction for the cell's size, mostly for the ions' polarisation beyond it. The motion and its forces are only those within the cell. By the forces that set off that motion, the phonons' mean energy is 35 meV, and so the Huang–Rhys factor is 7.8. That makes the band 0.23 eV wide at half its height in the cold, and 0.30 eV at 300 K. The two states' parabolas cross 0.48 eV up, which is the classical barrier to capture without light. Any error in HSE06's gap passes into these energies. Stiff modes rule the phonons' mean energy, so the Huang–Rhys factor is a lower bound. This isn't the light of a transition within Nb's own d or f shells, which wasn't calculated. In our tests in GaN, this method's emission peaks were 0.15 to 0.9 eV too low.", "These numbers aren't settled, and are only for information. Counted from the valence-band top, the runs put the level (0/−1) at 1.44 eV.", "With the Fermi level less than 0.28 eV above the valence-band top its energy is below zero, so it would form until it had pushed the Fermi level back.", "The charge 0 is stable by only 0.22 eV, which is within this method's error, so it may not be stable at all. Each charge's spin was chosen at a k-point that splits degenerate levels, and in PBEsol unless another came close there, so a higher one may be the true one. Only the nearest neighbours are listed, so longer bonds may be left out.", "The remaining notes are on the crystal's structure and ground state.", "The crystal's relaxation began in space group P-3m1 with 9 atoms in the primitive cell, and ended within 0.03 Å of a smaller cell in that group."], "on_the_method": {"known_error": "Twenty donors' levels were 0.15 eV from measured ones on average, but the seven deeper than 0.1 eV were 0.4 off and the worst 1.4; formation energies were 0.5 eV off for Schottky and Frenkel pairs, nearly all in halides, and a like calculation of neutral oxygen vacancies was 0.8 eV off."}}, "run_times": {"this_property": ["Our DFT code, r²SCAN single point, 2 runs (3 atoms): 3 s (144 k-points) and 4 s (700 k-points) on 4 vCPUs (AMD EPYC).", "Our DFT code, r²SCAN single point with band energies, 2 runs (3 atoms, 144 k-points): 4 s (bands at 41 k-points) and 6 s (bands at 127 k-points) on 4 vCPUs (AMD EPYC).", "Our DFT code, HSE06 single point with band energies (3 atoms, 288 k-points, bands at 3 k-points): 15 s on 16 vCPUs (Intel Xeon).", "Our DFT code, r²SCAN single point with band energies (3 atoms, 288 k-points, bands at 4 k-points): 4 s on 4 vCPUs (Intel Xeon).", "Our DFT code, r²SCAN DFPT Γ-point phonons, permittivity and Born charges with their ground state (3 atoms, 288 k-points, further k-points of its own for the field's response): 17 s on 4 vCPUs (Intel Xeon).", "pydefect, finite-size charge corrections, 15 runs: 2 to 4 s each on 4 vCPUs, summing to 36 s.", "Its runs, timed or not, include those on the perfect crystal, and any on an element, but not those behind its hull of competing phases."]}}